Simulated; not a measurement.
{"film": "amorphous Ga–Zn oxide (Ga:Zn = 5:1)", "defect": "one added F", "series": "Added F atoms in amorphous Ga–Zn oxide (Ga:Zn = 5:1), from site to site", "method": "Plane-wave PAW DFT in our DFT code, at the one k-point (¼, ¼, ¼) and at the film's own fixed lattice. r²SCAN found the structures, with the middle of a smooth cutoff at 330 eV in the searches and then at 540 eV. HSE06, DD-PBE0 and HISS are single points at those structures, at 510 eV. DD-PBE0 has 1/ε∞ = 0.309 of exact exchange, by the film's calculated ε∞, and HISS is a double range-separated hybrid. An even number of electrons was relaxed without spin, and then tested for a lower magnetic state in r²SCAN, but not in the hybrids. \"HSE06, relaxed\" is no single point, but has each structure converged again in HSE06. At each charge DFT relaxed starting structures about the site. Where a first round of those gave a form of the wanted sort, with an even number of electrons, a learned potential proposed more. The lowest form of that sort was taken, which needn't be the lowest in the cell. Where hops were searched, it then settled, step by step, into any lower minimum that it reaches with its charge kept, either over less than 0.2 eV or, if that minimum is no hop away, by a way no higher than its lowest hop. The film wasn't annealed about it. Only the ion F⁻ was searched, between the film's atoms or in the place of an O that it pushes out. The first starts lay within about 3.5 Å of the chosen O, and were followed wherever they relaxed to. A formation energy has the Fermi level at the same method's conduction edge, counts F from ½F₂ at rest, and has Kumagai and Oba's correction for a charge's images. The edges are from a 2×2×2 mesh through Γ. Electrons that spread over more than a quarter of the atoms are the band's, and give no value. Atoms' charges and spins, lengths and harmonic wavenumbers are r²SCAN's, the last with all but the defect's own atoms held. A free energy adds the ideal gases, those atoms' modes and an O₂'s spin states, less the chosen O's three modes for each O of the film that those atoms include or replace, and no other change in the film's vibrations or edges. To see whether the glass itself had relaxed, each of r²SCAN's forms was undone and relaxed, which can miss a gain. A form one hop away wasn't, and may include one. It's the end of a hop that was recorded, and others may end lower. In, Ga and Zn count as bonded to O, F or N within 2.65, 2.35 and 2.5 Å, and to Cl within 0.35 more. Two anions are bonded within 2.1 Å, or 2.3 with Cl. A metal's count of O leaves out an added O₂. Its bond to O is broken or made if it passes that length by 0.15 Å on both sides. Coordinates are in Å from the middle of the defect's anions, or from the O that has most of a lone hole, as are a form's distances to the chosen site and to other forms. The film's change leaves out any atom that is added or taken out, with its bonds.", "film's_making": "The film is modelled by 8 cubic, periodic and stoichiometric cells of 174 atoms, with no surface and no hydrogen of their own. A learned potential cooled each from a melt, at 10 K/ps from 1,900 to 700 K, at no pressure. r²SCAN relaxed the cells to zero pressure, though a cube keeps a shear stress of about 1 GPa, and aged them: it put a vacancy (neutral, and +2) or a proton at each O, or a hydride beside each metal atom, relaxed, undid that and relaxed again, and kept any form that was over 0.04 eV lower with no O–O or metal–metal bond. A wider search can still find lower ones. A sputtered or ALD film isn't made so, and its structure may differ.", "known_errors": "At 30 sites of ten such defects in three compositions, r²SCAN's search was repeated with up to twice the starts and other random shakes. Of their 55 forms, 51 kept their energy within 0.05 eV. The other four differed by 0.3 to 0.5 eV (20 to 35% of r²SCAN's mean gap), two each way, so a search can miss a lower form. In cells four times as large, relaxed again in r²SCAN at the lower cutoff and with no new search, 55 formation energies moved by 0.13 eV, and 39 levels by 0.12 (root mean squares; both about 9% of that gap). Those of charged added O, of two holes and of two trapped electrons moved by up to 0.5. At the same structures, 16 r²SCAN levels differed in VASP by 0.04 eV, and 47 formation energies by 0.08 (root mean squares; 3 and 6% of that gap).", "lab_check": "No energy or level of this defect in an amorphous film was compared with a measurement, so those and their trends with composition are unchecked. In crystals, the enthalpies of making ZnF₂ and GaF₃ from their metals' oxides and F₂, with O₂ given off, were compared with measured ones, at 298 K and with r²SCAN's harmonic modes. HSE06's were 2.5% off (0.05 eV for each F; a root mean square), within our bar of 0.2 eV, r²SCAN's and DD-PBE0's 3%, and HISS's 6%. HSE06's gap of amorphous InGaZnO₄ is 21% under measured ones, and DD-PBE0's and HISS's are 8 to 9% over.", "cell": {"atoms": "Ga60 Zn12 O102", "side_Å": 12.86, "film's_density_g/cm³": 5.2}, "site": "cell 7, site 93, an O that was chosen at random, apart from its cell's others", "cell's_gap_eV": {"r²SCAN": 2.26, "HSE06": 3.5, "DD-PBE0": 4.81, "HISS": 4.45, "HSE06, relaxed": 3.53}, "calculated_static_permittivity_in_the_correction": 11.0, "charges": [{"charge": "−1", "starting_structures": "45", "it_is": "a fluoride ion", "its_anions": [{"atom": "F", "its_metals_(and_how_many_O_each_has)": "Ga at 1.96 Å (4 O), Ga at 2.00 Å (4 O)", "Bader_charge_e": -0.79}], "from_the_chosen_site_Å": 2.58, "film's_change": {"furthest_move": "O by 1.50 Å", "move_over_0.5_Å": "1 O and 1 Ga", "bonds_broken": "2 Ga–O", "bonds_made": "1 Ga–O"}, "atoms_within_3.5_Å_xyz": "F 0.00 0.00 0.00; Ga -1.48 1.26 -0.26; Ga 1.60 0.26 -1.18; O 0.38 -0.28 -2.50; O 2.25 1.23 0.31; O -2.20 -0.12 -1.39; O -0.45 2.60 0.48; Ga -1.02 -1.42 -2.04; O -0.65 -0.08 2.91; O -0.87 -2.78 -0.77; Ga 1.25 2.62 1.05; O -2.78 0.90 1.03; O 1.08 -2.46 1.63; O 2.77 -1.19 -0.97; Ga -0.25 -1.83 2.70; Zn 2.74 -1.89 0.88", "its_own_atoms'_wavenumbers_cm⁻¹": [374, 310, 270], "formation_energy_eV": {"r²SCAN": -3.66, "HSE06": -3.61, "DD-PBE0": -4.19, "HISS": -4.1, "HSE06, relaxed": -3.65}, "of_which_the_images'_correction_in_r²SCAN_eV": 0.12, "to_add_for_a_free_energy_eV": {"against": "1 bar of F₂", "100 °C": 0.34}}], "note_on_the_runs": "A run of rough relaxations has up to four, with the time of all and the steps of the longest.", "run_times": ["rough r²SCAN relaxations of a search, in our DFT code, 14 runs (174 to 175 atoms): 52 to 841 s each on 4 vCPUs (AMD EPYC, Intel Xeon).", "relaxations with a learned potential, and not DFT (175 atoms): 8 s on one shared H100.", "r²SCAN relaxation and single point, in our DFT code, 2 runs (174 to 175 atoms): 281 to 319 s each on 8 vCPUs (AMD EPYC, Intel Xeon).", "single points in HSE06, DD-PBE0, HISS, with the search for lower states, in our DFT code, 2 runs (174 to 175 atoms): 38 to 47 s each on one H100.", "HSE06 relaxation and single point, in our DFT code, 2 runs (174 to 175 atoms): 23 to 26 s each on one H100.", "r²SCAN force constants by finite differences, in our DFT code, 2 runs (174 to 175 atoms): 287 to 675 s each on 8 vCPUs (Intel Xeon).", "the molecule F₂ in each method, with its modes, in our DFT code (2 atoms): 155 s on 8 vCPUs (AMD EPYC).", "single points in r²SCAN, HSE06, DD-PBE0, HISS, with the search for lower states, in our DFT code (174 atoms): 127 s on one H100.", "single points in HSE06, with the search for lower states, in our DFT code (174 atoms): 41 s on one H100."]}